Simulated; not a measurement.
{"series": "Guests making the same hops into vacancies of amorphous Ta₄₀W₃₅Si₂₅, in which only the guest changes", "guest": "Ti", "host": "amorphous Ta₄₀W₃₅Si₂₅", "what": "One Ti atom on a site of Ta or W, hopping into a vacancy of that site's element beside it. A real glass needn't diffuse by vacancies, which can close up, above all when it's warm.", "method": "Plane-wave PAW DFT in our DFT code, in neutral cells at the host's own lattice, with a Gaussian smearing of 0.1 eV and no vibrational terms. r²SCAN relaxed the atoms to about 0.025 eV/Å, and ran climbing-image elastic bands to 0.06, at the one k-point (¼, ¼, ¼) and without the program's default test that a top has only one unstable direction. Its energies are single points with a search for lower electronic states, on a shifted 2×2×2 mesh, with a smooth cutoff centred on 510 eV, and are extrapolated to no smearing. PBEsol and RPBE have the same structures, scaled to the host's volume in that functional, with no relaxation or search of their own, so a very low barrier can come out negative. They start from r²SCAN's state, or for a foreign guest from V to Ni afresh, with a moment on it.", "search": "The learned potential PET-MAD-S 1.6 tried 24 random vacancies, each with up to three of its nearest like atoms. 22 stayed open at both ends of a hop with a barrier, and each took its easiest such hop. r²SCAN ran 12 of them for the host's own atom, and these are among those that it confirmed. So they aren't a fair sample of all its sites, and probably favour that atom over a guest. A guest starts from that atom's band. The potential also relaxed three bowed paths for it, and r²SCAN ran the lowest that went another way, if that was about as low. Other neighbours' hops, and the vacancy's way back round the guest, weren't tried.", "definitions": "The substitution energy is that of exchanging a host atom for the guest, with both elements as reservoirs. It and the binding count from any lower state to which the host relaxed once its atom was put back (host_settled_by_eV). A vacancy's formation energy is against its own element too. The binding is positive where the guest makes the vacancy cheaper to form. The barrier is the path's top over its start. The activation over the host's own atom is the guest's barrier, less that atom's on the same hop and less the binding. An element's reference is its crystal, relaxed in each functional: hexagonal close-packed Ti; body-centred cubic Ta; body-centred cubic W. A rate is (kT/h) exp(−barrier/kT), with that prefactor assumed, for a guest that is already at the start. It ignores the hop back, and so is no rate of diffusion. Neighbours lie within 0.45 Å of the sum of the two covalent radii. Charges and volumes are Bader's, and are null where the program warned of unstable basins at or beside the guest, and for Be, whose charges proved erratic. Moments are Hirshfeld's, and in a host that is otherwise no magnet a small one on the cell alone may be an artefact. atoms_near lists those within 3.6 Å of the guest, by their x, y and z from it in Å. band is at the one k-point, and gives each image's distance of the guest from its start in Å, and its energy in eV. Of the other bands, an unfinished one was usually stopped as too high, so its top is no saddle, and one to no well ends under 0.05 eV below its top. band's_warnings are the program's own codes. estimated_change_at_a_relaxed_volume_eV comes from the pressures and the bulk modulus, and isn't included in any value.", "lab_check": "This sort of host hasn't been checked. In metallic glasses, changes between guests in the main method's mean activation over the host's own atom missed those in measured activation energies of diffusion by 105% of their size.", "known_errors": "Sites differ, and one guest's barriers in one host scatter by a median 60% of their mean. A missed path leaves a barrier too high. Twice as many bowed paths from another seed moved 48 barriers by a mean of 0.000 eV (0.0% of their mean size). Going from the one k-point to the mesh moved 1309 barriers of voids and vacancies by a mean of 0.05 eV (5% of their mean size), and a 3×3×3 mesh then moved 16 voids' barriers by a mean of 0.02 eV (1% of their mean size). VASP's r²SCAN, on the same structures, differed from 23 barriers by a mean of 0.005 eV (0.5% of their mean size). The test of a top's order left 13 voids' barriers unchanged, 12 of them in metallic glasses. Three more, in trial cells of nitrides, gave no comparison, as the repeat found a lower start. No larger cell was tried.", "the_host": {"cells": "3 periodic cells with no surface, chosen from four or five for a low energy and no strong Bragg peak, though so small a cell can be partly ordered or demixed. Learned potentials quenched them from the melt (NEP89, under 1 GPa, at about 4 and 60 K/ps). The learned PET-MAD-S 1.6 annealed each briefly and kept whichever of 570 or more local disturbances, swaps of unlike atoms among them, lowered it, and r²SCAN relaxed it to about zero stress. Such a glass can still settle further, and a deposited film can be more porous, less pure or crystalline.", "atoms_in_a_cell": {"Si": 25, "Ta": 40, "W": 35}, "in_r²SCAN_without_spin": {"density_g_cm3": 14.7, "one_cell's_rough_bulk_modulus_GPa": 240, "states_at_the_Fermi_level_per_eV_and_atom": 0.52, "mean_Bader_charges_e": {"Si": -0.92, "Ta": 0.78, "W": -0.23}}}, "over_the_hops": {"on_Ta_sites": {"substitution_energy_eV": {"count": 2, "mean": {"r²SCAN": -0.44, "PBEsol": -0.46, "RPBE": -0.42}, "r²SCAN's_range": [-0.5, -0.38], "r²SCAN's_standard_error": 0.06, "methods'_agreement_beyond_0.05_eV": {"on_each_member's_sign": {"agree": 2, "disagree": 0}, "on_each_pair's_order": {"agree": 1, "disagree": 0}}}, "binding_to_the_vacancy_eV": {"count": 2, "mean": {"r²SCAN": 0.03, "PBEsol": 0.03, "RPBE": 0.03}, "r²SCAN's_range": [-0.01, 0.07], "r²SCAN's_standard_error": 0.04, "methods'_agreement_beyond_0.05_eV": {"on_each_member's_sign": {"agree": 1, "disagree": 0, "too_close_to_tell": 1}, "on_each_pair's_order": {"agree": 1, "disagree": 0}}}, "barrier_eV": {"count": 2, "mean": {"r²SCAN": 0.66, "PBEsol": 0.65, "RPBE": 0.6}, "r²SCAN's_range": [0.21, 1.12], "r²SCAN's_standard_error": 0.45, "methods'_agreement_beyond_0.05_eV": {"on_each_member's_sign": {"agree": 2, "disagree": 0}, "on_each_pair's_order": {"agree": 1, "disagree": 0}}}, "activation_over_the_host's_own_atom_eV": {"count": 2, "mean": {"r²SCAN": -0.31, "PBEsol": -0.25, "RPBE": -0.27}, "r²SCAN's_range": [-0.33, -0.29], "r²SCAN's_standard_error": 0.02, "methods'_agreement_beyond_0.05_eV": {"on_each_member's_sign": {"agree": 2, "disagree": 0}, "on_each_pair's_order": {"agree": 0, "disagree": 0, "too_close_to_tell": 1}}}}, "on_W_sites": {"substitution_energy_eV": {"count": 2, "mean": {"r²SCAN": -0.74, "PBEsol": -0.69, "RPBE": -0.66}, "r²SCAN's_range": [-0.82, -0.65], "r²SCAN's_standard_error": 0.09, "methods'_agreement_beyond_0.05_eV": {"on_each_member's_sign": {"agree": 2, "disagree": 0}, "on_each_pair's_order": {"agree": 1, "disagree": 0}}}, "binding_to_the_vacancy_eV": {"count": 1, "mean": {"r²SCAN": -0.14, "PBEsol": -0.12, "RPBE": -0.13}, "methods'_agreement_beyond_0.05_eV": {"on_each_member's_sign": {"agree": 1, "disagree": 0}}}, "barrier_eV": {"count": 1, "mean": {"r²SCAN": 2.08, "PBEsol": 2.05, "RPBE": 1.94}, "methods'_agreement_beyond_0.05_eV": {"on_each_member's_sign": {"agree": 1, "disagree": 0}}}, "activation_over_the_host's_own_atom_eV": {"count": 1, "mean": {"r²SCAN": -0.55, "PBEsol": -0.56, "RPBE": -0.52}, "methods'_agreement_beyond_0.05_eV": {"on_each_member's_sign": {"agree": 1, "disagree": 0}}}}}, "hops": [{"hop": 1, "cell": 1, "between_sites_of": "Ta", "barrier_eV": {"r²SCAN": 0.21, "PBEsol": 0.2, "RPBE": 0.2}, "end_over_start_eV": {"r²SCAN": -0.73, "PBEsol": -0.66, "RPBE": -0.71}, "substitution_energy_eV": {"r²SCAN": -0.38, "PBEsol": -0.4, "RPBE": -0.36}, "binding_to_the_vacancy_eV": {"r²SCAN": 0.07, "PBEsol": 0.07, "RPBE": 0.07}, "activation_over_the_host's_own_atom_eV": {"r²SCAN": -0.33, "PBEsol": -0.28, "RPBE": -0.29}, "barrier_of_the_host's_own_atom_eV": {"r²SCAN": 0.47, "PBEsol": 0.41, "RPBE": 0.42}, "vacancy's_formation_energy_with_no_guest_eV": {"r²SCAN": 3.08, "PBEsol": 3.1, "RPBE": 2.87}, "log10_of_the_hop's_rate_per_s": {"100 °C": {"r²SCAN": 10.0, "PBEsol": 10.1, "RPBE": 10.2, "spread": 0.2}, "400 °C": {"r²SCAN": 11.6, "PBEsol": 11.6, "RPBE": 11.7, "spread": 0.1}}, "in_r²SCAN": {"with_no_vacancy": {"distance_from_the_site_Å": 0.0, "neighbours": {"Si": {"count": 3, "shortest_Å": 2.44, "mean_Å": 2.59}, "Ta": {"count": 6, "shortest_Å": 2.84, "mean_Å": 3.05}, "W": {"count": 4, "shortest_Å": 2.76, "mean_Å": 3.0}}, "charge_e": 1.2, "volume_Å³": 10.3, "moment_μB": 0.0}, "at_the_start": {"neighbours": {"Si": {"count": 4, "shortest_Å": 2.51, "mean_Å": 2.68}, "Ta": {"count": 5, "shortest_Å": 2.89, "mean_Å": 3.15}, "W": {"count": 4, "shortest_Å": 2.89, "mean_Å": 3.02}}, "charge_e": 1.25, "volume_Å³": 10.9, "moment_μB": 0.0, "atoms_near": "Si -1.90 0.85 1.40; Si 2.54 0.20 -0.59; Si -1.15 0.32 -2.51; Si 0.24 -1.77 2.15; Ta 1.67 -2.35 -0.04; W 1.60 2.40 0.02; W -2.79 -0.13 -0.80; W 1.10 1.32 -2.35; Ta 2.29 -0.01 1.95; Ta -1.86 -2.32 0.50; Ta -1.22 2.72 -0.83; W -0.13 0.59 3.30"}, "at_the_top": {"neighbours": {"Si": {"count": 4, "shortest_Å": 2.61, "mean_Å": 2.8}, "Ta": {"count": 4, "shortest_Å": 2.78, "mean_Å": 3.13}, "W": {"count": 3, "shortest_Å": 2.69, "mean_Å": 2.92}}, "charge_e": 1.25, "volume_Å³": 11.5, "moment_μB": 0.0, "atoms_near": "Si 2.55 0.55 0.12; Si -1.29 1.10 -2.02; W 1.13 1.77 -1.68; W -2.74 0.29 -0.18; Ta 1.74 -2.02 0.79; Si -1.67 1.08 1.99; Ta -1.86 -1.85 1.29; Si -0.30 -3.08 -0.52; Si 0.25 -1.30 2.88; Ta -1.15 3.07 -0.11; W 1.64 2.76 0.74; Ta 2.27 0.42 2.67"}, "moving_most_across_the_top": "the guest", "at_the_end": {"neighbours": {"Si": {"count": 3, "shortest_Å": 2.62, "mean_Å": 2.77}, "Ta": {"count": 5, "shortest_Å": 3.09, "mean_Å": 3.22}, "W": {"count": 6, "shortest_Å": 2.9, "mean_Å": 3.1}}, "charge_e": 1.31, "volume_Å³": 11.4, "moment_μB": 0.0}, "jump_Å": 2.61, "neighbours_left_behind": 7, "other_atoms_that_moved_over_1_Å": [], "band": [[0.0, 0.0], [0.4, 0.08], [0.8, 0.16], [1.2, 0.13], [1.8, -0.02], [2.3, -0.47], [2.6, -0.66]], "moved_with_spin": false, "rise_in_the_cell's_pressure_from_start_to_top_GPa": 0.05, "estimated_change_at_a_relaxed_volume_eV": {"barrier": 0.0}}}, {"hop": 2, "cell": 1, "between_sites_of": "W", "no_barrier": "The guest hardly rests at its start, as its path rises by under 0.05 eV, on the band or in the single points.", "no_binding": "The pair falls from its start with hardly any barrier, so that is no resting place.", "substitution_energy_eV": {"r²SCAN": -0.82, "PBEsol": -0.78, "RPBE": -0.75}, "barrier_of_the_host's_own_atom_eV": {"r²SCAN": 0.33, "PBEsol": 0.24, "RPBE": 0.26}, "vacancy's_formation_energy_with_no_guest_eV": {"r²SCAN": 2.27, "PBEsol": 2.39, "RPBE": 2.11}, "in_r²SCAN": {"with_no_vacancy": {"distance_from_the_site_Å": 0.1, "neighbours": {"Si": {"count": 3, "shortest_Å": 2.37, "mean_Å": 2.57}, "Ta": {"count": 6, "shortest_Å": 2.63, "mean_Å": 3.05}, "W": {"count": 5, "shortest_Å": 2.71, "mean_Å": 3.18}}, "charge_e": 1.12, "volume_Å³": 10.4, "moment_μB": 0.0}, "at_the_start": {"neighbours": {"Si": {"count": 3, "shortest_Å": 2.37, "mean_Å": 2.62}, "Ta": {"count": 6, "shortest_Å": 2.6, "mean_Å": 3.05}, "W": {"count": 4, "shortest_Å": 3.09, "mean_Å": 3.32}}, "charge_e": 1.12, "volume_Å³": 11.6, "moment_μB": 0.0, "atoms_near": "Si -0.63 0.70 -2.17; Ta 1.37 0.36 2.18; Si 1.43 2.24 0.03; Ta -1.83 -0.45 2.09; Si -2.40 1.49 0.33; Ta -1.32 -2.54 -0.36; W 0.33 -2.19 2.15; W -0.71 3.00 -0.89; Ta 0.56 -1.89 -2.67; Ta 1.85 1.22 -2.51; Ta -0.86 2.42 2.15; W -3.38 -0.69 -0.21; W 3.46 0.58 0.44"}}}, {"hop": 3, "cell": 2, "between_sites_of": "W", "barrier_eV": {"r²SCAN": 2.08, "PBEsol": 2.05, "RPBE": 1.94}, "end_over_start_eV": {"r²SCAN": 0.95, "PBEsol": 1.02, "RPBE": 0.91}, "substitution_energy_eV": {"r²SCAN": -0.65, "PBEsol": -0.59, "RPBE": -0.56}, "binding_to_the_vacancy_eV": {"r²SCAN": -0.14, "PBEsol": -0.12, "RPBE": -0.13}, "activation_over_the_host's_own_atom_eV": {"r²SCAN": -0.55, "PBEsol": -0.56, "RPBE": -0.52}, "barrier_of_the_host's_own_atom_eV": {"r²SCAN": 2.77, "PBEsol": 2.74, "RPBE": 2.59}, "vacancy's_formation_energy_with_no_guest_eV": {"r²SCAN": 1.08, "PBEsol": 1.14, "RPBE": 1.03}, "log10_of_the_hop's_rate_per_s": {"100 °C": {"r²SCAN": -15.3, "PBEsol": -14.8, "RPBE": -13.3, "spread": 2.0}, "400 °C": {"r²SCAN": -2.5, "PBEsol": -2.2, "RPBE": -1.4, "spread": 1.1}}, "in_r²SCAN": {"with_no_vacancy": {"distance_from_the_site_Å": 0.0, "neighbours": {"Si": {"count": 3, "shortest_Å": 2.67, "mean_Å": 2.83}, "Ta": {"count": 6, "shortest_Å": 2.73, "mean_Å": 2.95}, "W": {"count": 4, "shortest_Å": 2.56, "mean_Å": 2.84}}, "charge_e": 1.16, "volume_Å³": 10.2, "moment_μB": 0.0}, "at_the_start": {"neighbours": {"Si": {"count": 3, "shortest_Å": 2.6, "mean_Å": 2.75}, "Ta": {"count": 6, "shortest_Å": 2.78, "mean_Å": 2.94}, "W": {"count": 3, "shortest_Å": 2.5, "mean_Å": 2.69}}, "charge_e": 1.08, "volume_Å³": 10.4, "moment_μB": 0.0, "atoms_near": "W 1.80 0.56 1.65; Si -0.66 -2.51 -0.23; Si 2.63 0.27 -0.78; W -2.03 1.87 0.07; Ta -1.64 0.09 -2.24; W -0.74 0.85 2.56; Ta -2.53 -1.00 0.98; Si 0.29 2.69 1.05; Ta 0.44 2.44 -1.52; Ta 1.95 -2.17 0.25; Ta -0.04 -1.97 2.33; Ta 1.22 -0.20 -2.82"}, "at_the_top": {"neighbours": {"Si": {"count": 2, "shortest_Å": 2.43, "mean_Å": 2.73}, "Ta": {"count": 7, "shortest_Å": 2.55, "mean_Å": 2.99}, "W": {"count": 1, "shortest_Å": 2.82, "mean_Å": 2.82}}, "charge_e": 0.94, "volume_Å³": 11.9, "moment_μB": 0.0, "atoms_near": "Si -0.81 -1.23 1.94; Ta 1.33 1.68 -1.38; Ta -1.86 1.78 -0.42; W 2.10 -1.18 -1.47; Ta 0.23 -2.89 -0.05; Ta 1.91 -0.68 2.07; Si -1.60 -1.87 -1.76; Ta -0.50 0.55 -3.02; Ta -2.93 -1.12 0.28; Si 2.47 1.80 0.90"}, "moving_most_across_the_top": "the guest", "at_the_end": {"neighbours": {"Si": {"count": 3, "shortest_Å": 2.47, "mean_Å": 2.6}, "Ta": {"count": 6, "shortest_Å": 2.71, "mean_Å": 2.89}, "W": {"count": 2, "shortest_Å": 2.7, "mean_Å": 2.87}}, "charge_e": 1.03, "volume_Å³": 10.6, "moment_μB": 0.0}, "jump_Å": 3.34, "neighbours_left_behind": 8, "other_atoms_that_moved_over_1_Å": [], "band": [[0.0, 0.0], [0.3, 0.28], [0.8, 0.91], [1.2, 1.39], [1.8, 1.74], [2.3, 2.14], [2.8, 1.72], [3.0, 1.47], [3.2, 1.21], [3.3, 0.97]], "moved_with_spin": false, "rise_in_the_cell's_pressure_from_start_to_top_GPa": 0.36, "estimated_change_at_a_relaxed_volume_eV": {"barrier": 0.02}}}, {"hop": 4, "cell": 3, "between_sites_of": "Ta", "barrier_eV": {"r²SCAN": 1.12, "PBEsol": 1.1, "RPBE": 1.0}, "end_over_start_eV": {"r²SCAN": -0.07, "PBEsol": 0.0, "RPBE": -0.09}, "substitution_energy_eV": {"r²SCAN": -0.5, "PBEsol": -0.53, "RPBE": -0.48}, "binding_to_the_vacancy_eV": {"r²SCAN": -0.01, "PBEsol": -0.02, "RPBE": -0.01}, "activation_over_the_host's_own_atom_eV": {"r²SCAN": -0.29, "PBEsol": -0.22, "RPBE": -0.24}, "barrier_of_the_host's_own_atom_eV": {"r²SCAN": 1.41, "PBEsol": 1.34, "RPBE": 1.25}, "vacancy's_formation_energy_with_no_guest_eV": {"r²SCAN": 2.66, "PBEsol": 2.61, "RPBE": 2.42}, "log10_of_the_hop's_rate_per_s": {"100 °C": {"r²SCAN": -2.2, "PBEsol": -1.9, "RPBE": -0.6, "spread": 1.6}, "400 °C": {"r²SCAN": 4.8, "PBEsol": 4.9, "RPBE": 5.6, "spread": 0.8}}, "in_r²SCAN": {"with_no_vacancy": {"distance_from_the_site_Å": 0.0, "neighbours": {"Si": {"count": 5, "shortest_Å": 2.57, "mean_Å": 2.74}, "Ta": {"count": 5, "shortest_Å": 2.7, "mean_Å": 3.06}, "W": {"count": 5, "shortest_Å": 2.82, "mean_Å": 3.0}}, "charge_e": 1.27, "volume_Å³": 9.9, "moment_μB": 0.0}, "at_the_start": {"neighbours": {"Si": {"count": 5, "shortest_Å": 2.61, "mean_Å": 2.72}, "Ta": {"count": 4, "shortest_Å": 2.71, "mean_Å": 3.18}, "W": {"count": 5, "shortest_Å": 2.8, "mean_Å": 3.03}}, "charge_e": 1.31, "volume_Å³": 10.5, "moment_μB": 0.0, "atoms_near": "Si -0.39 1.81 1.83; Si 1.78 0.55 1.86; Si 0.85 -2.48 -0.25; Si -2.51 -0.90 -0.28; Ta -1.57 0.71 -2.08; W 0.86 -1.03 -2.46; W -1.91 -0.21 2.27; W 0.79 -1.88 2.28; Si -0.79 2.86 -0.78; Ta 1.15 1.93 -2.21; W 1.52 2.72 0.52; W -2.64 1.69 0.41; Ta -1.29 -2.43 -1.92; Ta -1.68 -2.77 1.34"}, "at_the_top": {"neighbours": {"Si": {"count": 3, "shortest_Å": 2.5, "mean_Å": 2.7}, "Ta": {"count": 2, "shortest_Å": 2.93, "mean_Å": 3.07}, "W": {"count": 6, "shortest_Å": 2.58, "mean_Å": 3.08}}, "charge_e": 1.27, "volume_Å³": 11.5, "moment_μB": 0.0, "atoms_near": "Si 0.61 0.70 2.32; Si -0.38 -2.54 -0.06; W -0.40 -1.01 -2.34; W 0.43 2.76 0.77; Ta 0.00 2.06 -2.08; Si -1.54 1.76 1.94; W -0.33 -1.85 2.49; W 2.66 1.60 -0.46; Ta -2.59 0.66 -1.77; W 2.08 -0.03 -2.46; Si -1.89 2.86 -0.53; W 1.99 -2.50 -1.45"}, "moving_most_across_the_top": "the guest", "at_the_end": {"neighbours": {"Si": {"count": 3, "shortest_Å": 2.5, "mean_Å": 2.61}, "Ta": {"count": 1, "shortest_Å": 3.37, "mean_Å": 3.37}, "W": {"count": 9, "shortest_Å": 2.67, "mean_Å": 3.03}}, "charge_e": 1.32, "volume_Å³": 10.6, "moment_μB": 0.0}, "jump_Å": 2.39, "neighbours_left_behind": 8, "other_atoms_that_moved_over_1_Å": [], "band": [[0.0, 0.0], [0.1, 0.07], [0.6, 0.62], [1.1, 1.11], [1.8, 0.66], [2.3, 0.02], [2.4, -0.03]], "moved_with_spin": false, "rise_in_the_cell's_pressure_from_start_to_top_GPa": 0.33, "estimated_change_at_a_relaxed_volume_eV": {"barrier": 0.02}}}], "run_times": ["r²SCAN relaxations and elastic bands in our DFT code, for a hop into a vacancy, 6 runs (99 atoms): 28 to 38 s each on one H100.", "searches for lower electronic states, and single points in r²SCAN, PBEsol and RPBE, in our DFT code, 6 runs (99 to 100 atoms): 38 to 137 s each on one H200.", "a search for paths on the learned potential PET-MAD-S 1.6, 4 runs (99 atoms): 44 to 694 s each on 4 vCPUs (AMD EPYC).", "searches for lower electronic states, and single points in r²SCAN, PBEsol and RPBE, in our DFT code, 9 runs (99 to 100 atoms): 43 to 158 s each on one H100.", "r²SCAN relaxations in our DFT code, of a guest on the host's site, 4 runs (100 atoms): 392 to 692 s each on 8 vCPUs (Intel Xeon).", "r²SCAN relaxations and elastic bands in our DFT code, for a hop into a vacancy, 2 runs (99 atoms): 36 to 38 s each on one H200.", "r²SCAN relaxation of an element's crystal in our DFT code, 3 runs (1 to 2 atoms): 9 to 12 s each on 8 vCPUs (AMD EPYC).", "PBEsol relaxation of an element's crystal in our DFT code, 3 runs (1 to 2 atoms): 7 to 8 s each on 8 vCPUs (AMD EPYC).", "RPBE relaxation of an element's crystal in our DFT code, 3 runs (1 to 2 atoms): 8 to 9 s each on 8 vCPUs (AMD EPYC)."]}